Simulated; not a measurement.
{"formula": "Ti3V3Ir2", "space_group": "Pmm2", "property": "orbital make-up of the electronic states", "method": {"name": "r²SCAN, with Löwdin's projections of the states", "program": "our DFT code", "known_error": "In our tests on 61 crystals, our DFT code and VASP agreed within 0.05 eV on a centre and 1 point on a share nine times in ten, but another choice of orbitals often changes a share by 10 to 60% of itself, and typically moves a centre by 0.1 eV, or by 0.3 for an early metal's d and 0.7 for a metal's p."}, "notes": ["Our DFT code projects the states on free atoms' orbitals, made orthogonal by Löwdin's method, and our own script averages over energy, so counts and shares are approximate.", "A shell's centre is the mean energy of the middle 80% of its filled states, over all its element's atoms, and its marks are the means around their 10% and 90% points. Its count includes its share of the bonds, so a formally empty shell has one too.", "Energies are from the Fermi level, and states are counted down to −12 eV, or −17 for Ti 3d and V 3d. A shell may have gaps between its marks, so its centre is a mean and needn't be a level. Weight in a distant band can pull a mark far out, and the centre too.", "Densities of states are of both spins, and are converged to about 5%, except beside narrow peaks and in dips. Those at the Fermi level are averaged over about 0.1 eV, so beside a steep edge they take in its tail.", "The rest of the states lies in shells that aren't named, such as most elements' outer s, or in no orbital, as between the atoms. Most metals' empty p shells aren't projected on, so their neighbours' counts and shares take in part of that weight.", "These states are calculated without spin–orbit coupling, which would split Ir 5d."], "caution": "The crystal's structure or ground state is in some doubt; see the notes after the results.", "values": {"filled_shells": {"Ti 3d": {"electrons_per_atom": 3.0, "centre_eV": -1.75, "lower_mark_eV": -4.3, "upper_mark_eV": -0.3}, "V 3d": {"electrons_per_atom": 3.9, "centre_eV": -1.58, "lower_mark_eV": -4.1, "upper_mark_eV": -0.4}, "Ir 5d": {"electrons_per_atom": 7.9, "centre_eV": -3.53, "lower_mark_eV": -4.4, "upper_mark_eV": -1.9}}, "states_at_the_fermi_level_per_eV_per_atom": 0.7, "mean_states_per_eV_per_atom_in_ranges_from_the_fermi_level": {"−1.5 to 0 eV": 1.35, "−0.3 to 0 eV": 0.86, "0 to 0.3 eV": 0.71, "0 to 1.5 eV": 0.99}, "shares_at_the_fermi_level_percent": {"V 3d": 43, "Ti 3d": 35, "Ir 5d": 9, "the rest": 13}, "states_at_the_fermi_level_per_eV_per_atom_of_its_element": {"Ti 3d": 0.65, "V 3d": 0.8, "Ir 5d": 0.25}}, "structure": {"cell": {"a": 4.822, "b": 4.934, "c": 4.868}, "sites": [["Ti", "1a", 0, 0, 0], ["Ti", "2h", 0.5, 0.2514, 0.2517], ["V", "1a", 0, 0, 0.5053], ["V", "2f", 0.2493, 0.5, 0.7531], ["Ir", "1b", 0, 0.5, 0.2552], ["Ir", "1c", 0.5, 0, 0.7485]], "relaxed_in": "r²SCAN", "starting_structure": "a calculated one from the Open Quantum Materials Database"}, "ground_state": {"method": "r²SCAN", "program": "our DFT code", "energy_above_hull_meV_per_atom": 61, "magnetic_order": "antiferromagnetic", "kind_of_order_is_decided_in_this_method": false}, "notes_on_the_results": {"notes": ["Within 1.5 eV of the Fermi level the density of states, per eV and atom and averaged over about 0.1 eV, is highest (1.99) at −1.10 eV. It stays above half of that from −1.38 to −0.33 eV. Within 1.5 eV of the Fermi level it is lowest (0.53) at the lower end of that range.", "The remaining notes are on the crystal's structure and ground state.", "The magnetic order is undecided, since the lowest states are too close to rank with confidence. DFT often gives a metal weak moments that the real one lacks, so this one's may not be real."]}, "run_times": {"this_property": ["Our DFT code, r²SCAN single point with density of states (16 atoms, 224 k-points, 1,274-point k-mesh for the density of states, spin-polarised): 4.0 min on 16 vCPUs (AMD EPYC)."]}}